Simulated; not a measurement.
{"material": "amorphous Si₈₃Mg₁₇ oxynitride with 67% N", "family": "silicate glasses and oxynitrides", "design": {"base": "Si", "second": "Mg", "second_percent": 17, "third": null, "third_percent": 0, "fourth": null, "fourth_percent": 0, "nitrogen": 67}, "nominal_atomic_percent": {"Mg": 7.17, "N": 38.74, "O": 19.08, "Si": 35.01}, "method": "The learned potential PET-MAD-S 1.6 cooled 6 melts of about 98 atoms (starting temperature 3600 to 4300 K) at 79 to 96 K/ps, with its pressure corrected to DFT's, to 45% of their starting temperature, and then to 300 K in a few ps. r²SCAN+rVV10 then relaxed each glass's atoms and volume at 0 K. Springs kept the hot anions from pairing. So fast a quench leaves more disorder than a real glass has, and the composition may really crystallise or unmix. VASP then calculated the cells in r²SCAN+rVV10 at one k-point, without spin. A learned potential proposes how the ions follow a strain or a field, and directions in which it slides are pinned. That can leave one cell's modulus a fifth too high. The moduli are Voigt's averages, an upper bound. Neighbours are counted within 1.32 times the cation's usual distance to its three nearest anions, and their means are over the cations. The mean bond length averages each kind of bond's median. The formation energy is from the elements' crystals and molecules, with no correction. The electrons' responses are plain r²SCAN's. The spectrum is of independent electrons on a finer mesh, with the empty bands raised by HSE06's shift. Tauc's line is fitted where α is 30,000 to 200,000 per cm, and no gap is given where it ends well below the cells' lowest transitions. The index is at 633 nm, from ε∞ in a finite field, with that spectrum's dispersion.", "check_against_measurements": {"summary": "Against measurements on dense films and bulk glasses of oxides and oxynitrides, this method's mean error, and its root-mean-square error in a change, were: density 1% low and 5% (45 cases); Young's modulus 18% low and 21% (29 cases); index 1% high and 3% (34 cases); dielectric constant κ 3% low and 37% (76 cases); Tauc gap 13% low and 23% (31 cases, and 1 with no value). Over amorphous materials of all sorts, they were 1% high and 2% for 50 bond lengths, and 1% high and 13% for 53 coordination numbers. No formation energy or thermal conductivity was compared.", "properties": {"density": {"bar": "met", "least_change_taken_as_resolved": "12%"}, "Young's modulus": {"bar": "missed, with an error in a change of 21% (23% among films), against a bar of 11% and 64% for predicting no change", "least_change_taken_as_resolved": "26%"}, "refractive index": {"bar": "missed, with an error in a change of 4.1% among films, against a bar of 3.5% and 19% for predicting no change", "least_change_taken_as_resolved": "7%"}, "dielectric constant κ": {"bar": "missed, with an error in a change of 37% (45% among films), against a bar of 15% and 90% for predicting no change", "least_change_taken_as_resolved": "45%"}, "Tauc gap": {"bar": "missed, with an error in a change of 23%, against a bar of 9% and 39% for predicting no change", "least_change_taken_as_resolved": "26%"}, "mean bond length": {"bar": "missed, with an error in a change of 2.7% among films, against a bar of 2% and 22% for predicting no change", "least_change_taken_as_resolved": "4%"}, "mean coordination number": {"bar": "missed, with an error in a change of 13% (15% among films), against a bar of 10% and 69% for predicting no change", "least_change_taken_as_resolved": "17%"}}}, "density_g_per_cm3": {"mean": 2.868, "standard_error": 0.045, "cells": 6}, "youngs_modulus_gpa": {"mean": 179.222, "standard_error": 8.937, "cells": 6}, "refractive_index": {"mean": 1.886, "standard_error": 0.011, "cells": 4}, "static_dielectric_constant": {"mean": 8.434, "standard_error": 0.362, "cells": 4}, "tauc_gap_ev": {"mean": 4.65, "standard_error": 0.113, "cells": 4}, "mean_coordination": {"mean": 4.125, "standard_error": 0.029, "cells": 6}, "mean_bond_length_angstrom": {"mean": 1.789, "standard_error": 0.003, "cells": 6}, "formation_energy_ev_per_atom": {"mean": -1.644, "standard_error": 0.005, "cells": 6}, "neighbours": {"Mg": {"N": {"number": 2.857, "median_distance_angstrom": 2.137}, "O": {"number": 1.857, "median_distance_angstrom": 2.085}}, "N": {"Mg": {"number": 0.526, "median_distance_angstrom": 2.137}, "Si": {"number": 2.689, "median_distance_angstrom": 1.732}}, "O": {"Mg": {"number": 0.696, "median_distance_angstrom": 2.085}, "Si": {"number": 1.893, "median_distance_angstrom": 1.652}}, "Si": {"N": {"number": 2.976, "median_distance_angstrom": 1.732}, "O": {"number": 1.029, "median_distance_angstrom": 1.652}}}, "spectrum": {"note": "Near and below the gap it includes the defect states that so fast a quench leaves.", "photon_energy_ev": [3.6, 4.1, 4.6, 5.1, 5.6, 6.1, 6.6, 7.1, 7.6], "epsilon_2": [0.0, 0.023, 0.041, 0.113, 0.308, 0.586, 0.95, 1.486, 1.96]}, "notes_on_the_results": {"remarks": ["HSE06's highest filled and lowest empty levels at Γ, which may be a defect's, lie 3.98, 3.93, 4.27, 4.20 eV apart in the cells. It puts the six levels on each side of the gap 0.92 eV further apart, on average, than r²SCAN does.", "Tauc's line is fitted to the cells' mean r²SCAN spectrum of independent electrons, raised by that much, where α is 30,000 to 200,000 cm⁻¹. α first reaches 10,000 cm⁻¹ at 4.95 eV and 100,000 cm⁻¹ at 6.35 eV.", "The cells' own indices are 1.889, 1.895, 1.855, 1.905, and those cells' mean density is 2.918 g/cm³."]}, "run_times": ["melt and quench on the learned potential PET-MAD-S 1.6, 6 runs (97 to 100 atoms): 3,096 to 3,924 s each on 4 vCPUs (Intel Xeon).", "r²SCAN+rVV10 relaxation in VASP, 6 runs (97 to 100 atoms): 168 to 415 s each on 16 vCPUs (AMD EPYC, Intel Xeon).", "r²SCAN response to a field in VASP, 4 runs (97 to 100 atoms): 415 to 704 s each on 16 vCPUs (AMD EPYC, Intel Xeon).", "r²SCAN+rVV10 force constants in VASP, 4 runs (97 to 100 atoms): 481 to 647 s each on 16 vCPUs (AMD EPYC, Intel Xeon).", "r²SCAN+rVV10 elastic constants in VASP, 6 runs (97 to 100 atoms): 418 to 703 s each on 16 vCPUs (AMD EPYC, Intel Xeon).", "HSE06 levels in VASP, 4 runs (97 to 100 atoms): 70 to 86 s each on 16 vCPUs (AMD EPYC, Intel Xeon).", "r²SCAN optical spectrum in VASP, 4 runs (97 to 100 atoms): 250 to 339 s each on 16 vCPUs (AMD EPYC, Intel Xeon)."]}